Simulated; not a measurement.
{"material": "V₃Sn on GaAs(001)", "family": "metallic compounds on III–V and II–VI semiconductors", "design": {"semiconductor": "GaAs", "face": "(001)", "contact": "V3Sn"}, "name": "V₃Sn on GaAs(001)", "semiconductor": "GaAs", "semiconductor_face": "(001)", "contact": "V3Sn", "contact_structure": "relaxed from COD 1540204", "contact_space_group": "Pm-3n", "spin": "none, so any magnetic order is left out", "terminating_element": null, "segregated_element": null, "method": "Periodic cells of alternating semiconductor and contact, each with two interfaces and its own orientation of the contact, which takes the strain. The learned potential PET-MAD chose each cell's endings and arrangement. Our DFT code then relaxed all but the semiconductor's middle in r²SCAN (PAW, 480 eV). A barrier joins r²SCAN's Fermi level to the bulk's HSE06 band edges through the electrostatic potential in that middle, with spin–orbit coupling in the valence edge. It and the interface energy are means of the cell's two interfaces. The interface energy is against the bulk semiconductor and the strained contact, whose strain energy is the learned potential's, at the chemical potentials given, which are in the middle of any range that is left free, and against the pure element for any added atoms. That with no reservoir has each cell at the potentials that favour it least, of those that the two crystals allow. A relaxation has settled once its forces are under 0.12 eV/Å and the next step promises under 0.03 eV, or once they are under 0.35 eV/Å and two steps have gained under 0.03 eV.", "check_against_measurements": {"summary": "This method failed its comparison with measurements on such contacts. Against 47 published barriers of cleanly laid contacts on III–V crystals, nearly all pure metals and two on an antimony-covered face, it was 0.30 eV off (root mean square), and 0.19 eV too low on average. The difference between two contacts on one crystal was 0.22 eV off, which is worse than the 0.17 eV of predicting none, though the difference between two semiconductors under one metal did beat that. These compounds, the ordered alloys and interface energies are unchecked. So these values are this method's, and aren't known to be a real contact's.", "properties": {}}, "notes": ["with one cell, the barrier is that of the arrangement found, and another search could give a different one", "arsenic's chemical potential is against its layers as r²SCAN relaxed them, which lie much further apart than in grey arsenic", "every interface is clean and at 0 K; the search lets the outer 3 to 4 Å of each crystal mix, which for a reactive metal can take up most or all of the contact, as that may be only 11 Å thick", "the search is short and can miss the lowest arrangement, and the barriers have no image lowering or band bending", "the k-mesh is shifted to leave out the zone's centre, so states at a band's very edge aren't sampled; a negative barrier means that the Fermi level lies in the band, and its size is rough", "VASP supplied the band edges' small steps from the k-mesh to the true extrema, and the spin–orbit shift"], "caution": "Some of these results are doubtful; see the notes after them.", "electron_barrier_eV": 0.74, "hole_barrier_eV": 0.49, "hse06_band_gap_eV": 1.23, "interface_energy_J_per_m2": 0.29, "interface_energy_with_no_reservoir_J_per_m2": 0.7, "values_are": "means over the cells", "cells_without_a_result": 0, "barrier_standard_error_eV": 0.14, "barrier_standard_error_is": "from the 0.14 eV by which such a contact's cells usually scatter", "chemical_potentials_against_the_elements_eV": {"Ga": -0.45, "As": -0.45, "V": -0.09, "Sn": -0.27}, "cells": [{"contact_face": "(110)", "contact_strains_percent": [-0.5, -6.2], "area_angstrom2": 96.5, "formula": "As54Ga47Sn18V73", "electron_barrier_eV": 0.74, "hole_barrier_eV": 0.49, "interface_energy_J_per_m2": 0.29, "k_mesh": [4, 2, 1], "largest_force_eV_per_angstrom": 0.072, "relaxation_settled": true, "thickest_mixed_layer_angstrom": 1.0, "contact_atoms": 91, "contact_atoms_over_3.6_angstrom_from_the_semiconductors": 54, "structure_from_the_learned_potential": {"lattice_angstrom": [[8.019, 0.0, 0.0], [0.0, 12.029, 0.0], [-1.562, 1.795, 37.26]], "species": ["Sn", "Sn", "Sn", "Sn", "Sn", "Sn", "V", "V", "V", "V", "V", "V", "V", "V", "V", "V", "V", "V", "V", "V", "V", "V", "V", "V", "As", "As", "As", "As", "As", "As", "Ga", "Ga", "Ga", "Ga", "Ga", "Ga", "As", "As", "As", "As", "As", "As", "Ga", "Ga", "Ga", "Ga", "Ga", "Ga", "As", "As", "As", "As", "As", "As", "Ga", "Ga", "Ga", "Ga", "Ga", "Ga", "As", "As", "As", "As", "As", "As", "Ga", "Ga", "Ga", "Ga", "Ga", "Ga", "As", "As", "As", "As", "As", "As", "Ga", "Ga", "Ga", "Ga", "Ga", "Ga", "As", "As", "As", "As", "As", "As", "Ga", "Ga", "Ga", "Ga", "Ga", "Ga", "As", "As", "As", "As", "As", "As", "Ga", "Ga", "Ga", "Ga", "Ga", "Ga", "As", "As", "As", "As", "As", "As", "Ga", "Ga", "Ga", "Ga", "Ga", "V", "As", "As", "As", "As", "As", "As", "V", "V", "V", "V", "V", "V", "V", "V", "V", "V", "V", "V", "V", "V", "V", "V", "V", "V", "Sn", "Sn", "Sn", "Sn", "Sn", "Sn", "V", "V", "V", "V", "V", "V", "V", "V", "V", "V", "V", "V", "V", "V", "V", "V", "V", "V", "Sn", "Sn", "Sn", "Sn", "Sn", "Sn", "V", "V", "V", "V", "V", "V", "V", "V", "V", "V", "V", "V", "V", "V", "V", "V", "V", "V"], "cartesian_positions_angstrom": [[2.033, 2.055, -15.183], [6.05, 2.098, -15.18], [4.68, 10.037, -15.134], [3.403, 6.14, -15.127], [0.714, 10.125, -15.073], [7.354, 6.048, -15.063], [4.086, 0.535, -14.285], [3.997, 3.616, -14.285], [6.64, 11.613, -14.243], [1.439, 4.571, -14.244], [1.303, 7.606, -14.205], [6.773, 8.573, -14.2], [1.401, 0.095, -13.358], [6.682, 4.044, -13.346], [4.039, 8.088, -13.332], [0.03, 2.064, -13.385], [2.712, 10.124, -13.223], [5.364, 6.045, -13.194], [5.38, 10.562, -12.484], [2.708, 5.622, -12.48], [5.427, 1.673, -12.467], [2.661, 2.46, -12.468], [0.058, 9.721, -12.237], [-0.004, 6.435, -12.234], [0.73, 3.995, -11.939], [7.363, 0.13, -11.925], [2.025, 8.056, -11.89], [6.049, 8.121, -11.892], [3.487, 0.11, -11.9], [4.592, 4.019, -11.889], [6.649, 5.998, -10.0], [2.125, 2.1, -10.013], [5.918, 1.894, -9.99], [1.354, 9.998, -9.915], [1.413, 6.114, -9.887], [6.626, 9.914, -9.869], [1.937, 0.032, -8.61], [6.099, 3.972, -8.602], [6.061, 7.932, -8.49], [1.988, 4.081, -8.518], [6.027, 11.942, -8.511], [1.963, 8.068, -8.462], [4.052, 4.056, -7.158], [3.967, 11.983, -7.148], [4.02, 8.02, -7.115], [-0.006, 0.017, -7.077], [0.014, 3.988, -7.069], [8.012, 8.011, -7.008], [4.011, 2.005, -5.734], [4.02, 6.019, -5.683], [4.002, 10.018, -5.68], [8.02, 1.999, -5.65], [8.018, 5.989, -5.642], [8.02, 10.041, -5.648], [6.015, 10.024, -4.253], [6.015, 2.005, -4.253], [6.015, 6.015, -4.253], [2.005, 10.024, -4.253], [2.005, 2.005, -4.253], [2.005, 6.015, -4.253], [6.015, 0.0, -2.835], [6.015, 4.01, -2.835], [6.015, 8.019, -2.835], [2.005, 12.029, -2.835], [2.005, 4.01, -2.835], [2.005, 8.019, -2.835], [0.0, 8.019, -1.418], [0.0, 0.0, -1.418], [0.0, 4.01, -1.418], [4.01, 8.019, -1.418], [4.01, 0.0, -1.418], [4.01, 4.01, -1.418], [0.0, 10.024, 0.0], [0.0, 2.005, 0.0], [0.0, 6.015, 0.0], [4.01, 10.024, 0.0], [4.01, 2.005, 0.0], [4.01, 6.015, 0.0], [2.005, 6.015, 1.418], [2.005, 10.024, 1.418], [2.005, 2.005, 1.418], [6.015, 6.015, 1.418], [6.015, 10.024, 1.418], [6.015, 2.005, 1.418], [2.005, 8.019, 2.835], [2.005, 12.029, 2.835], [2.005, 4.01, 2.835], [6.015, 8.019, 2.835], [6.015, 12.029, 2.835], [6.015, 4.01, 2.835], [4.01, 4.01, 4.253], [4.01, 8.019, 4.253], [4.01, 0.0, 4.253], [8.019, 4.01, 4.253], [8.019, 8.019, 4.253], [8.019, 0.0, 4.253], [4.019, 6.035, 5.656], [4.007, 10.013, 5.69], [3.998, 1.992, 5.638], [8.038, 6.022, 5.665], [8.023, 10.044, 5.732], [8.01, 1.981, 5.682], [6.027, 6.023, 7.054], [2.028, 6.01, 7.075], [5.977, 1.938, 7.07], [2.02, 1.938, 7.073], [5.986, 10.12, 7.148], [2.034, 10.1, 7.16], [5.88, 4.004, 8.386], [1.959, 3.987, 8.434], [6.085, 8.024, 8.519], [1.938, 8.012, 8.553], [2.245, 0.028, 8.649], [5.814, 0.04, 8.652], [0.033, 0.114, 9.697], [7.901, 3.813, 9.725], [4.015, 7.953, 9.817], [3.892, 3.78, 9.939], [8.0, 7.88, 10.152], [4.009, 0.504, 10.613], [4.487, 10.05, 11.44], [0.435, 10.063, 11.519], [1.845, 1.794, 11.562], [5.865, 1.918, 11.579], [7.115, 5.742, 11.553], [3.154, 5.872, 11.558], [2.423, 8.376, 12.089], [5.188, 7.472, 12.145], [7.925, 3.37, 12.191], [5.071, 4.317, 12.204], [2.508, 11.431, 12.217], [7.771, 0.367, 12.252], [7.834, 7.874, 12.831], [5.155, 11.933, 13.013], [2.477, 3.842, 13.046], [1.146, 5.842, 13.079], [6.466, 9.903, 13.076], [3.828, 1.87, 13.139], [3.766, 9.398, 13.801], [3.887, 6.377, 13.875], [1.146, 10.346, 13.918], [1.115, 1.362, 13.951], [6.455, 5.396, 13.934], [6.494, 2.343, 13.97], [1.79, 7.857, 14.788], [5.865, 7.917, 14.805], [3.158, 11.874, 14.876], [0.48, 3.877, 14.875], [7.125, 11.859, 14.886], [4.463, 3.875, 14.888], [7.86, 9.424, 15.851], [2.483, 5.442, 15.824], [5.15, 1.42, 15.853], [7.815, 6.331, 15.838], [2.468, 2.309, 15.85], [5.119, 10.31, 15.849], [5.175, 5.911, 16.582], [7.814, 1.856, 16.611], [2.454, 9.846, 16.6], [6.482, 3.872, 16.735], [1.138, 11.87, 16.73], [3.818, 7.887, 16.673], [6.461, 8.328, 17.49], [1.141, 4.32, 17.516], [3.79, 0.293, 17.525], [1.169, 7.443, 17.484], [3.82, 3.422, 17.529], [6.489, 11.43, 17.524], [3.164, 5.892, 18.468], [5.808, 1.854, 18.495], [0.455, 9.87, 18.51], [7.172, 5.891, 18.486], [1.796, 1.852, 18.489], [4.476, 9.876, 18.496], [5.185, 7.443, 19.486], [7.828, 3.427, 19.438], [2.481, 11.432, 19.468], [5.148, 4.321, 19.443], [7.792, 0.294, 19.488], [2.459, 8.326, 19.469], [2.482, 3.873, 20.226], [5.162, 11.878, 20.287], [7.803, 7.876, 20.305], [3.798, 1.837, 20.377], [6.478, 9.878, 20.431], [1.162, 5.903, 20.372], [3.8, 6.348, 21.127], [6.478, 2.316, 21.13], [1.086, 10.344, 21.157], [6.5, 5.428, 21.127], [1.151, 1.388, 21.137], [3.864, 9.422, 21.15]]}, "structure_relaxed_in_r2scan": {"lattice_angstrom": [[8.019, 0.0, 0.0], [0.0, 12.029, 0.0], [-1.562, 1.801, 37.258]], "species": ["Sn", "Sn", "Sn", "Sn", "Sn", "Sn", "V", "V", "V", "V", "V", "V", "V", "V", "V", "V", "V", "V", "V", "V", "V", "V", "V", "V", "As", "As", "As", "As", "As", "As", "Ga", "Ga", "Ga", "Ga", "Ga", "Ga", "As", "As", "As", "As", "As", "As", "Ga", "Ga", "Ga", "Ga", "Ga", "Ga", "As", "As", "As", "As", "As", "As", "Ga", "Ga", "Ga", "Ga", "Ga", "Ga", "As", "As", "As", "As", "As", "As", "Ga", "Ga", "Ga", "Ga", "Ga", "Ga", "As", "As", "As", "As", "As", "As", "Ga", "Ga", "Ga", "Ga", "Ga", "Ga", "As", "As", "As", "As", "As", "As", "Ga", "Ga", "Ga", "Ga", "Ga", "Ga", "As", "As", "As", "As", "As", "As", "Ga", "Ga", "Ga", "Ga", "Ga", "Ga", "As", "As", "As", "As", "As", "As", "Ga", "Ga", "Ga", "Ga", "Ga", "V", "As", "As", "As", "As", "As", "As", "V", "V", "V", "V", "V", "V", "V", "V", "V", "V", "V", "V", "V", "V", "V", "V", "V", "V", "Sn", "Sn", "Sn", "Sn", "Sn", "Sn", "V", "V", "V", "V", "V", "V", "V", "V", "V", "V", "V", "V", "V", "V", "V", "V", "V", "V", "Sn", "Sn", "Sn", "Sn", "Sn", "Sn", "V", "V", "V", "V", "V", "V", "V", "V", "V", "V", "V", "V", "V", "V", "V", "V", "V", "V"], "cartesian_positions_angstrom": [[2.027, 2.017, -15.153], [6.044, 2.113, -15.156], [4.7, 9.998, -15.152], [3.38, 6.155, -15.144], [0.71, 10.141, -15.066], [7.357, 6.008, -15.061], [4.108, 0.488, -14.305], [3.963, 3.636, -14.304], [6.613, 11.618, -14.265], [1.461, 4.542, -14.264], [1.272, 7.623, -14.202], [6.802, 8.527, -14.198], [1.397, 0.082, -13.289], [6.676, 4.038, -13.276], [4.039, 8.078, -13.326], [0.022, 2.056, -13.34], [2.732, 10.116, -13.24], [5.343, 6.035, -13.22], [5.355, 10.528, -12.497], [2.713, 5.624, -12.492], [5.419, 1.716, -12.444], [2.654, 2.396, -12.444], [0.083, 9.708, -12.226], [-0.03, 6.427, -12.224], [0.76, 4.0, -11.966], [7.32, 0.104, -11.958], [2.011, 8.049, -11.918], [6.065, 8.105, -11.918], [3.522, 0.085, -11.908], [4.547, 4.025, -11.904], [6.703, 6.048, -9.929], [2.136, 2.099, -9.989], [5.894, 1.94, -9.982], [1.329, 10.002, -9.902], [1.383, 6.119, -9.892], [6.662, 9.943, -9.89], [1.948, 0.018, -8.593], [6.087, 4.015, -8.589], [6.054, 7.978, -8.488], [1.984, 4.093, -8.514], [6.036, 11.964, -8.521], [1.969, 8.069, -8.472], [4.046, 4.061, -7.147], [3.98, 11.987, -7.145], [4.016, 8.025, -7.115], [-0.001, 0.016, -7.074], [0.008, 3.999, -7.066], [8.016, 8.018, -7.013], [4.011, 2.008, -5.735], [4.017, 6.028, -5.679], [4.004, 10.02, -5.678], [8.02, 2.005, -5.654], [8.02, 5.998, -5.64], [8.019, 10.043, -5.645], [6.015, 10.024, -4.253], [6.015, 2.005, -4.253], [6.015, 6.015, -4.253], [2.005, 10.024, -4.253], [2.005, 2.005, -4.253], [2.005, 6.015, -4.253], [6.015, 0.0, -2.835], [6.015, 4.01, -2.835], [6.015, 8.019, -2.835], [2.005, 12.029, -2.835], [2.005, 4.01, -2.835], [2.005, 8.019, -2.835], [0.0, 8.019, -1.418], [0.0, 0.0, -1.418], [0.0, 4.01, -1.418], [4.01, 8.019, -1.418], [4.01, 0.0, -1.418], [4.01, 4.01, -1.418], [0.0, 10.024, 0.0], [0.0, 2.005, 0.0], [0.0, 6.015, 0.0], [4.01, 10.024, 0.0], [4.01, 2.005, 0.0], [4.01, 6.015, 0.0], [2.005, 6.015, 1.418], [2.005, 10.024, 1.418], [2.005, 2.005, 1.418], [6.015, 6.015, 1.418], [6.015, 10.024, 1.418], [6.015, 2.005, 1.418], [2.005, 8.019, 2.835], [2.005, 12.029, 2.835], [2.005, 4.01, 2.835], [6.015, 8.019, 2.835], [6.015, 12.029, 2.835], [6.015, 4.01, 2.835], [4.01, 4.01, 4.253], [4.01, 8.019, 4.253], [4.01, 0.0, 4.253], [8.019, 4.01, 4.253], [8.019, 8.019, 4.253], [8.019, 0.0, 4.253], [4.02, 6.039, 5.653], [4.002, 10.01, 5.687], [3.998, 1.996, 5.638], [8.042, 6.026, 5.657], [8.016, 10.042, 5.718], [8.019, 1.985, 5.684], [6.032, 6.053, 7.042], [2.031, 6.034, 7.068], [5.979, 1.929, 7.063], [2.027, 1.924, 7.086], [5.988, 10.114, 7.139], [2.016, 10.114, 7.152], [5.938, 4.022, 8.352], [1.987, 4.004, 8.423], [6.096, 8.027, 8.547], [1.917, 8.023, 8.553], [2.228, 0.026, 8.66], [5.821, 0.028, 8.627], [0.011, 0.105, 9.718], [7.934, 3.813, 9.734], [4.001, 7.988, 9.789], [3.942, 3.91, 9.886], [8.007, 7.881, 10.205], [4.053, 0.49, 10.607], [4.464, 10.036, 11.452], [0.452, 10.052, 11.557], [1.864, 1.776, 11.596], [5.883, 1.9, 11.575], [7.087, 5.741, 11.563], [3.17, 5.873, 11.565], [2.419, 8.37, 12.08], [5.164, 7.453, 12.151], [7.919, 3.365, 12.173], [5.081, 4.257, 12.186], [2.507, 11.419, 12.24], [7.807, 0.369, 12.268], [7.817, 7.872, 12.891], [5.15, 11.932, 12.99], [2.469, 3.821, 13.033], [1.157, 5.841, 13.048], [6.447, 9.896, 13.071], [3.842, 1.859, 13.148], [3.75, 9.411, 13.817], [3.897, 6.359, 13.889], [1.164, 10.327, 13.948], [1.108, 1.359, 13.973], [6.426, 5.416, 13.937], [6.507, 2.316, 13.981], [1.795, 7.836, 14.789], [5.843, 7.925, 14.816], [3.162, 11.881, 14.891], [0.472, 3.886, 14.854], [7.122, 11.841, 14.89], [4.458, 3.864, 14.88], [7.849, 9.402, 15.834], [2.466, 5.418, 15.821], [5.155, 1.426, 15.834], [7.805, 6.333, 15.813], [2.454, 2.321, 15.848], [5.124, 10.314, 15.856], [5.152, 5.905, 16.567], [7.826, 1.858, 16.598], [2.457, 9.844, 16.593], [6.484, 3.867, 16.709], [1.141, 11.881, 16.732], [3.809, 7.885, 16.67], [6.451, 8.312, 17.492], [1.118, 4.297, 17.508], [3.794, 0.272, 17.536], [1.162, 7.453, 17.481], [3.827, 3.432, 17.53], [6.49, 11.438, 17.529], [3.14, 5.884, 18.471], [5.813, 1.859, 18.491], [0.446, 9.87, 18.503], [7.162, 5.884, 18.475], [1.808, 1.855, 18.499], [4.484, 9.867, 18.503], [5.177, 7.433, 19.479], [7.834, 3.438, 19.443], [2.487, 11.43, 19.447], [5.129, 4.314, 19.441], [7.795, 0.291, 19.48], [2.449, 8.319, 19.448], [2.473, 3.873, 20.264], [5.178, 11.876, 20.292], [7.792, 7.875, 20.304], [3.813, 1.843, 20.394], [6.484, 9.878, 20.462], [1.137, 5.89, 20.396], [3.785, 6.356, 21.128], [6.466, 2.326, 21.136], [1.081, 10.373, 21.143], [6.504, 5.402, 21.127], [1.162, 1.374, 21.146], [3.866, 9.378, 21.142]]}}], "notes_on_the_results": {"notes": ["in cell 1 the two interfaces together are rich in the semiconductor's anions, as the search could choose among a face's endings and add atoms; a real contact with fewer to draw on could have another barrier", "the search could add or remove atoms at the chemical potentials given, as if from a reservoir, and the interface energy includes what that gained; had the two crystals been their only source, with pure elements left over, the same cells would give 0.70 J/m², or less if those elements reacted in turn", "the calculated gap is 0.2 to 0.4 eV narrower than the measured one"]}, "run_times": ["structure search with the learned potential PET-MAD (192 atoms): 923 s on 16 vCPUs (AMD EPYC).", "r²SCAN relaxation in our DFT code (192 atoms): 162 s on 60 vCPUs (AMD EPYC).", "r²SCAN single point in our DFT code (192 atoms): 329 s on 60 vCPUs (AMD EPYC)."]}